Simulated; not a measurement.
{"formula": "BaAg3Al2", "space_group": "Cmcm", "property": "surface energy and work function", "of": {"face": "(1 0 0)", "terminations": ["BaAg, with AgAl at 2.24 Å beneath it as cut", "AgAl, with AgAl at 1.06 Å beneath it as cut"]}, "method": {"name": "r²SCAN on a slab", "program": "dft", "known_error": "In our r²SCAN tests, work functions were 0.2 eV too low on average and up to 0.7 (37 faces of 16 crystals), and five elements' mean surface energies within 21% of measurement; compounds' are untested."}, "notes": ["The surface stress is rough: in our test on one face of a metal, it went from 0.8 to 1.9 N/m with the mesh and the thickness.", "The cut breaks 16.5 Ba–Ag (3.44 to 4.16 Å), 8.3 Ag–Al (2.71 Å), 8.3 Ba–Al (3.88 Å) and 4.1 Ag–Ag (2.88 Å) bonds per nm², for the two new faces together.", "The slab's two sides differ, so its energy and stress are their means, and any pair of numbers is in the order of the terminations.", "The slab is bare and stoichiometric. A learned potential (PET-OMat) chose its cut and starting positions, from which r²SCAN relaxed it, with its middle held. A reconstruction may have been missed, and no other thickness was tried."], "structure": {"cell": {"a": 11.107, "b": 8.773, "c": 5.514}, "sites": [["Ba", "4c", 0, 0.1745, 0.25], ["Ag", "4c", 0, 0.5642, 0.25], ["Ag", "8g", 0.1999, 0.7732, 0.25], ["Al", "8e", 0.2958, 0, 0]], "relaxed_in": "r²SCAN", "starting_structure": "a calculated one from the Open Quantum Materials Database", "slab": {"atoms": 24, "thickness_A": 11.1, "surface_cell": {"a": 5.51, "b": 8.77, "gamma": 90.0}}}, "values": {"mean_surface_energy_J_per_m2": 0.89, "work_function_eV": [2.86, 4.47], "mean_tensile_surface_stress_averaged_over_directions_N_per_m": 0.4, "outer_atoms_move_out_from_slab_middle_A": [{"Ba": -0.08, "Ag": 0.02}, {"Al": -0.14, "Ag": -0.09}]}, "ground_state": {"method": "r²SCAN", "program": "dft", "energy_above_hull_meV_per_atom": 0, "magnetic_order": "none"}, "notes_on_the_results": {"notes": ["Another cut of this face gives 0.93 J/m²."]}, "run_times": {"this_property": ["The learned potential PET-OMat, first guess at the structure, which DFT may not use (12 atoms): 12 s on 4 vCPUs (AMD EPYC).", "The learned potential PET-OMat, screening and relaxations of candidate slabs, 3 runs (at most 112 atoms): from 38 s (1 face) to 7.2 min (14 faces) on 16 vCPUs (AMD EPYC), summing to 8.6 min.", "r²SCAN relaxation in a fixed cell, 6 runs (cell with vacuum): from 28 s (24 atoms, 42 k-points, 4 steps) to 2.2 min (48 atoms, 18 k-points, 4 steps) on 16 vCPUs, summing to 6.6 min.", "r²SCAN single point, 11 runs: from 20 s (12 atoms, 768 k-points) to 86 s (48 atoms, 32 k-points, cell with vacuum) on 16 vCPUs, summing to 10 min.", "Together these used 6.7 vCPU-hours.", "These runs were for 6 cuts of its faces together."]}}